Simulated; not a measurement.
{"formula": "Ca2PtZn", "space_group": "P4/mmm", "property": "plasma frequency and Fermi velocity", "method": {"name": "r²SCAN", "program": "The DFT code and BoltzTraP2 26.3.1", "known_error": "In our tests on 28 metals, its plasma frequencies missed the measured ones by 13% in the median and were mostly too high, most of all in the magnets Fe and FeSn, at 1.7 and 2.6 times the measured."}, "notes": ["BoltzTraP2 interpolated the bands from 384 irreducible k-points. The sums over the Fermi surface are at 300 K, without spin–orbit coupling. The plasma frequency is Drude's, unscreened. All electrons are taken to have one mean free path λ, which isn't calculated. Correlations that make electrons heavier are left out."], "caution": "The crystal's structure or ground state is in some doubt; see the notes after the results.", "values": {"plasma_frequency_eV": 5.64, "rms_fermi_velocity_1e5_m_per_s": 7.5, "resistivity_times_mean_free_path_1e-16_ohm_m2": 12.3, "lowest_plasma_frequency_eV": 5.34, "highest_plasma_frequency_eV": 6.2, "resistivity_times_mean_free_path_along_best_axis_1e-16_ohm_m2": 10.1, "resistivity_times_mean_free_path_along_worst_axis_1e-16_ohm_m2": 13.9}, "structure": {"cell": {"a": 3.564, "c": 7.062}, "sites": [["Ca", "2g", 0, 0, 0.2336], ["Pt", "1c", 0.5, 0.5, 0], ["Zn", "1d", 0.5, 0.5, 0.5]], "relaxed_in": "r²SCAN", "starting_structure": "a guess, made by putting other elements into a known structure and scaling its cell"}, "ground_state": {"method": "r²SCAN", "program": "dft", "energy_above_hull_meV_per_atom": 117, "magnetic_order": "none"}, "notes_on_the_results": {"notes": ["The plasma frequency is 5.34 eV in the ab plane and 6.20 along c, with a root mean square of 5.64. On their own k-mesh, these sums have 0.48 states per eV and atom at the Fermi level.", "The resistivity times λ is 13.9 × 10⁻¹⁶ Ω m² in the ab plane and 10.1 along c, with a harmonic mean of 12.3.", "The remaining notes are on the crystal's structure and ground state.", "The crystal's relaxation began in space group Pmmm with 4 atoms in the primitive cell, and ended within 0.03 Å of the higher symmetry of space group P4/mmm.", "The crystal lies 117 meV per atom above another structure of this formula, one from OQMD in space group P2_1/m."]}, "run_times": {"this_property": ["r²SCAN single point with band energies, 3 runs (4 atoms, 486 k-points): from 17 s (bands at 320 k-points) to 41 s (bands at 384 k-points) on 4 vCPUs (Intel Xeon), summing to 93 s.", "BoltzTraP2, band interpolation and Boltzmann transport, 2 runs (4 atoms, 4 bands): 11 s (150 irreducible k-points) and 13 s (384 irreducible k-points) on 4 vCPUs (AMD EPYC).", "Together these used 7.8 vCPU-minutes."]}}